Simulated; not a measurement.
{"material": "amorphous B₆₄Al₃₆ oxide", "family": "silicate glasses and oxynitrides", "design": {"base": "Al", "second": "B", "second_percent": 64, "third": null, "third_percent": 0, "fourth": null, "fourth_percent": 0, "nitrogen": 0}, "nominal_atomic_percent": {"Al": 14.4, "B": 25.6, "O": 60.0}, "method": "One cell of this glass, which learned potentials quenched from the melt and DFT then relaxed. One cell's values scatter about the glass's. Springs kept the hot anions from pairing. So fast a quench leaves more disorder than a real glass has, and the composition may really crystallise or unmix. VASP then calculated the cells in r²SCAN+rVV10 at one k-point, without spin. A cell counts as relaxed if no force is over 0.15 eV/Å. A learned potential proposes how the ions follow a strain or a field, and directions in which it slides are pinned. That can leave one cell's modulus a fifth too high. The moduli are Voigt's averages, an upper bound. Neighbours are counted within 1.32 times the cation's usual distance to its three nearest anions, and their means are over the cations. The mean bond length averages each kind of bond's median. The formation energy is from the elements' crystals and molecules, whose runs had their own cutoff and k-meshes, with no correction. The electrons' responses are plain r²SCAN's. The spectrum is of independent electrons on a finer mesh, with the empty bands raised by HSE06's shift. Tauc's line is fitted where α is 30,000 to 200,000 per cm, and no gap is given where it ends well below the cells' lowest transitions. The index is at 633 nm, from ε∞ in a finite field, with that spectrum's dispersion.", "check_against_measurements": {"summary": "Against measurements on dense films and bulk glasses of oxides and oxynitrides, this method's mean error, and its root-mean-square error in a change, were: density 1% low and 5% (45 cases); Young's modulus 18% low and 21% (29 cases); index 1% high and 3% (34 cases); dielectric constant κ 3% low and 37% (76 cases); Tauc gap 13% low and 23% (31 cases, and 1 with no value). Over amorphous materials of all sorts, they were 1% high and 2% for 50 bond lengths, and 1% high and 13% for 53 coordination numbers. No formation energy or thermal conductivity was compared.", "properties": {"density": {"bar": "met", "least_change_taken_as_resolved": "12%"}, "Young's modulus": {"bar": "missed, with an error in a change of 21% (23% among films), against a bar of 11% and 64% for predicting no change", "least_change_taken_as_resolved": "26%"}, "refractive index": {"bar": "missed, with an error in a change of 4.1% among films, against a bar of 3.5% and 19% for predicting no change", "least_change_taken_as_resolved": "7%"}, "dielectric constant κ": {"bar": "missed, with an error in a change of 37% (45% among films), against a bar of 15% and 90% for predicting no change", "least_change_taken_as_resolved": "57%"}, "Tauc gap": {"bar": "missed, with an error in a change of 23%, against a bar of 9% and 39% for predicting no change", "least_change_taken_as_resolved": "26%"}, "mean bond length": {"bar": "missed, with an error in a change of 2.7% among films, against a bar of 2% and 22% for predicting no change", "least_change_taken_as_resolved": "4%"}, "mean coordination number": {"bar": "missed, with an error in a change of 13% (15% among films), against a bar of 10% and 69% for predicting no change", "least_change_taken_as_resolved": "17%"}}}, "atoms_in_the_cell": {"Al": 15, "B": 25, "O": 60}, "density_g_per_cm3": 2.257, "youngs_modulus_gpa": 50.602, "mean_coordination": 3.575, "mean_bond_length_angstrom": 1.578, "formation_energy_ev_per_atom": -2.734, "static_dielectric_constant": 4.98, "refractive_index": 1.529, "tauc_gap_ev": 6.787, "bulk_modulus_gpa": 32.742, "shear_modulus_gpa": 20.364, "electronic_dielectric_constant": 2.31, "hse06_gap_between_levels_at_gamma_ev": 6.323, "failures": [], "structure_from_the_learned_potential": {"cubic_cell_side_angstrom": 10.633, "positions_angstrom": {"Al": [[9.262, 2.473, 5.543], [8.741, 0.225, 4.139], [0.935, 9.215, 5.025], [5.944, 8.445, 9.076], [1.48, 10.041, 8.291], [3.107, 7.835, 10.253], [6.07, 1.68, 5.202], [4.953, 3.625, 9.163], [4.583, 1.0, 8.234], [6.42, 5.881, 0.647], [5.361, 7.311, 5.872], [9.071, 8.873, 9.529], [5.655, 9.827, 3.794], [4.95, 4.276, 4.029], [2.12, 7.606, 7.305]], "B": [[3.778, 5.65, 5.983], [0.971, 1.153, 4.38], [2.718, 2.806, 4.398], [2.755, 4.983, 10.136], [9.918, 8.784, 2.806], [1.083, 9.347, 0.026], [4.038, 3.187, 6.357], [4.757, 1.651, 0.377], [8.747, 0.908, 9.788], [9.224, 10.527, 1.459], [10.451, 6.388, 8.364], [9.3, 7.625, 6.641], [6.061, 6.106, 8.48], [2.738, 0.523, 10.302], [0.169, 4.639, 10.008], [5.236, 9.969, 6.685], [10.131, 4.652, 3.961], [5.709, 3.58, 1.441], [7.632, 8.457, 5.145], [5.215, 8.292, 1.34], [0.402, 6.559, 4.991], [8.828, 4.739, 1.864], [8.996, 3.073, 0.218], [10.067, 1.334, 7.807], [8.889, 7.15, 1.376]], "O": [[4.756, 5.815, 4.98], [9.986, 5.463, 9.245], [5.713, 7.081, 1.627], [1.675, 0.012, 4.44], [8.595, 0.558, 2.409], [8.97, 7.738, 0.23], [0.575, 5.318, 4.484], [3.173, 2.341, 5.622], [5.281, 1.794, 9.724], [5.498, 0.679, 6.604], [8.377, 3.582, 1.323], [7.835, 1.496, 5.121], [5.917, 4.321, 2.568], [5.438, 0.847, 3.878], [1.39, 5.03, 10.364], [1.267, 9.087, 6.757], [9.909, 4.901, 2.614], [7.451, 9.19, 9.092], [8.314, 2.12, 10.179], [6.451, 6.656, 9.692], [9.885, 6.793, 5.754], [7.423, 9.553, 4.298], [9.363, 7.558, 2.603], [9.127, 0.554, 8.552], [0.244, 9.174, 9.516], [0.664, 0.842, 7.722], [9.271, 3.914, 4.651], [5.283, 2.301, 1.437], [1.027, 6.375, 7.822], [2.648, 8.53, 8.702], [9.494, 7.436, 8.014], [5.094, 9.134, 5.593], [3.639, 0.91, 0.59], [10.225, 9.594, 1.73], [5.878, 4.248, 0.225], [10.244, 3.477, 10.485], [5.821, 4.839, 8.227], [3.428, 4.509, 6.521], [4.767, 8.564, 10.602], [9.994, 9.316, 4.071], [8.928, 10.538, 0.101], [4.404, 2.681, 7.656], [5.849, 7.187, 7.611], [5.083, 9.216, 2.298], [8.5, 8.648, 6.215], [1.779, 8.367, 0.617], [5.413, 3.291, 5.459], [1.478, 2.342, 3.985], [2.978, 0.489, 8.932], [1.31, 7.528, 4.753], [8.152, 5.89, 1.398], [5.01, 9.685, 8.013], [3.371, 3.824, 9.875], [6.884, 7.37, 5.002], [3.364, 3.717, 3.648], [1.516, 0.055, 0.059], [3.506, 6.928, 6.46], [10.219, 1.173, 4.705], [9.631, 2.458, 7.205], [3.457, 6.156, 10.186]]}}, "structure_relaxed_by_dft": {"cubic_cell_side_angstrom": 10.634, "positions_angstrom": {"Al": [[9.257, 2.49, 5.549], [8.735, 0.246, 4.13], [0.942, 9.225, 5.016], [5.94, 8.434, 9.08], [1.48, 10.027, 8.3], [3.1, 7.833, 10.268], [6.071, 1.687, 5.222], [4.969, 3.614, 9.167], [4.579, 0.987, 8.251], [6.427, 5.88, 0.639], [5.361, 7.314, 5.861], [9.074, 8.867, 9.529], [5.651, 9.845, 3.8], [4.967, 4.283, 4.036], [2.127, 7.605, 7.318]], "B": [[3.773, 5.655, 5.983], [0.961, 1.172, 4.376], [2.711, 2.822, 4.407], [2.763, 4.974, 10.143], [9.924, 8.784, 2.803], [1.068, 9.363, 0.061], [4.03, 3.187, 6.378], [4.769, 1.643, 0.393], [8.723, 0.894, 9.763], [9.223, 10.525, 1.444], [10.457, 6.388, 8.368], [9.313, 7.633, 6.637], [6.063, 6.09, 8.468], [2.722, 0.534, 10.329], [0.17, 4.623, 10.008], [5.248, 9.969, 6.696], [10.135, 4.651, 3.958], [5.732, 3.576, 1.449], [7.637, 8.467, 5.133], [5.225, 8.299, 1.342], [0.414, 6.574, 4.956], [8.816, 4.721, 1.859], [8.976, 3.059, 0.203], [10.073, 1.326, 7.796], [8.889, 7.142, 1.372]], "O": [[4.76, 5.819, 4.979], [9.99, 5.458, 9.245], [5.737, 7.09, 1.618], [1.665, 0.03, 4.429], [8.593, 0.553, 2.397], [8.97, 7.734, 0.225], [0.584, 5.323, 4.465], [3.158, 2.349, 5.635], [5.289, 1.782, 9.735], [5.52, 0.68, 6.627], [8.361, 3.563, 1.316], [7.831, 1.51, 5.123], [5.932, 4.324, 2.574], [5.413, 0.858, 3.911], [1.396, 5.002, 10.368], [1.276, 9.081, 6.749], [9.897, 4.878, 2.609], [7.449, 9.181, 9.095], [8.295, 2.111, 10.15], [6.451, 6.648, 9.682], [9.914, 6.816, 5.744], [7.423, 9.572, 4.294], [9.363, 7.556, 2.605], [9.117, 0.536, 8.529], [0.243, 9.186, 9.533], [0.668, 0.827, 7.728], [9.268, 3.936, 4.67], [5.319, 2.289, 1.449], [1.031, 6.375, 7.818], [2.647, 8.525, 8.712], [9.507, 7.445, 8.015], [5.102, 9.141, 5.594], [3.634, 0.928, 0.611], [10.23, 9.589, 1.715], [5.885, 4.245, 0.224], [10.221, 3.471, 10.478], [5.84, 4.816, 8.219], [3.439, 4.519, 6.543], [4.766, 8.565, 10.6], [9.994, 9.333, 4.064], [8.924, 10.533, 0.085], [4.404, 2.669, 7.667], [5.837, 7.179, 7.602], [5.097, 9.225, 2.303], [8.498, 8.647, 6.212], [1.785, 8.382, 0.632], [5.409, 3.296, 5.47], [1.466, 2.371, 3.993], [2.97, 0.48, 8.955], [1.306, 7.552, 4.686], [8.15, 5.879, 1.387], [5.009, 9.677, 8.022], [3.391, 3.818, 9.88], [6.883, 7.377, 4.994], [3.375, 3.734, 3.67], [1.502, 0.071, 0.1], [3.496, 6.941, 6.442], [10.209, 1.187, 4.708], [9.634, 2.459, 7.209], [3.457, 6.157, 10.195]]}}, "run_times": ["melt and quench on the learned potential PET-MAD-S 1.6 (with VASP's single points, to correct its pressure), 6 runs (100 atoms): 6,801 to 6,987 s each on 4 vCPUs (AMD EPYC).", "r²SCAN+rVV10 relaxation in VASP, 6 runs (100 atoms): 223 to 419 s each on 16 vCPUs (AMD EPYC, Intel Xeon).", "r²SCAN response to a field in VASP, 4 runs (100 atoms): 695 to 1,258 s each on 16 vCPUs (AMD EPYC, Intel Xeon).", "r²SCAN response to a field in VASP (again, by damped steps, as the Born charges had missed their sum rule) (100 atoms): 1,668 s on 16 vCPUs (AMD EPYC).", "r²SCAN+rVV10 force constants in VASP, 4 runs (100 atoms): 382 to 634 s each on 16 vCPUs (AMD EPYC, Intel Xeon).", "r²SCAN+rVV10 elastic constants in VASP, 6 runs (100 atoms): 567 to 1,588 s each on 16 vCPUs (AMD EPYC, Intel Xeon).", "HSE06 levels in VASP, 4 runs (100 atoms): 111 to 132 s each on 16 vCPUs (AMD EPYC, Intel Xeon).", "r²SCAN optical spectrum in VASP, 4 runs (100 atoms): 345 to 564 s each on 16 vCPUs (AMD EPYC)."]}